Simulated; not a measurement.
{"formula": "CeSc3(BO3)4", "space_group": "R32", "property": "electronic permittivity and Born charges", "method": {"name": "HSE06 perturbation theory, with the ions held, on the structure from r²SCAN+U (U = 1 eV on Ce), in its magnetic order", "program": "dft", "known_error": "In our tests of HSE06 on 15 magnetic insulators, beside four in which it gave no value or didn't finish, the electronic permittivity was typically 6% from the measured one, and no crystal's mean error was much over 10%, except in two compounds of Eu, whose values were 20 and 51% too high."}, "notes": ["The indices and the reflectance, at normal incidence, hold well below the gap and above the vibrations, and the polarisability is by Clausius and Mossotti's relation. A single permittivity is a mean over directions, and the single index and the reflectance follow from the mean electronic permittivity. The principal indices are listed lowest first, and the birefringence is their spread.", "Tensors have x along a and y in the plane of a and b, and a Born tensor is that of the atom at its site's listed position, with a row for each direction of the field. An element's sites are numbered in the structure's order.", "The structure's stability wasn't tested in HSE06.", "The remaining notes are on the crystal's structure and ground state.", "In our tests on UO₂, CeO₂ and CeF₃, the gap in r²SCAN+U was about 1 to 3 eV too narrow (against the measured gaps in Chen and Kaltsoyannis, J. Phys. Chem. C 126, 11426, 2022; Lukens et al., Chemical Science, 2023; and Itoh et al., Journal of Luminescence, 2009).", "r²SCAN+U can choose the wrong magnetic order, or give one to a crystal that really has none."], "caution": "The crystal's structure or ground state is in some doubt; see the notes after the results.", "values": {"electronic_permittivity": 3.31, "refractive_index": 1.82, "principal_refractive_indices": [1.764, 1.845, 1.845], "birefringence": 0.081, "reflectance_below_the_gap": 0.084, "electronic_polarisability_Å3_per_formula_unit": 23.0, "electronic_permittivity_tensor": [[3.4, 0, 0], [0, 3.4, 0], [0, 0, 3.11]], "born_charges_e": [{"site": "Ce", "mean": 4.09, "tensor": [[4.1, 0, 0], [0, 4.1, 0], [0, 0, 4.06]]}, {"site": "Sc", "mean": 3.86, "tensor": [[3.76, 0, 0], [0, 3.78, 0.1], [0, 0.08, 4.05]]}, {"site": "B1", "mean": 2.45, "tensor": [[3.29, 0, 0], [0, 3.29, 0], [0, 0, 0.78]]}, {"site": "B2", "mean": 2.35, "tensor": [[2.97, 0, 0], [0, 3.2, 0.17], [0, 0.15, 0.89]]}, {"site": "O1", "mean": -2.09, "tensor": [[-3.06, 0, 0], [0, -1.58, -0.5], [0, -0.47, -1.64]]}, {"site": "O2", "mean": -2.1, "tensor": [[-2.95, 0, 0], [0, -1.72, -0.32], [0, -0.34, -1.62]]}, {"site": "O3", "mean": -2.1, "tensor": [[-2.14, -0.47, -0.67], [-0.5, -2.52, 0.02], [-0.63, 0.06, -1.65]]}]}, "structure": {"cell": {"a": 9.818, "c": 7.959}, "sites": [["Ce", "3a", 0, 0, 0], ["Sc", "9d", 0.4515, 0, 0], ["B", "3b", 0, 0, 0.5], ["B", "9e", 0.5503, 0, 0.5], ["O", "9e", 0.1404, 0, 0.5], ["O", "9e", 0.4101, 0, 0.5], ["O", "18f", 0.0206, 0.8082, 0.1812]], "relaxed_in": "r²SCAN+U (U = 1 eV on Ce)", "starting_structure": "a measured one from the Crystallography Open Database"}, "ground_state": {"method": "r²SCAN+U", "program": "dft", "energy_above_hull_meV_per_atom": 0, "magnetic_order": "ferromagnetic", "kind_of_order_is_decided_in_this_method": false}, "notes_on_the_results": {"notes": ["The remaining notes are on the crystal's structure and ground state.", "Learned potentials relaxed some other structures of this formula and put them higher, and DFT didn't calculate them, so one may still be lower.", "The magnetic order is undecided, since the lowest states are too close to rank with confidence."]}, "run_times": {"this_property": ["HSE06 single point (20 atoms, 3×3×3 k-mesh, spin-polarised): 86 s on 16 vCPUs (AMD EPYC).", "HSE06 DFPT permittivity and Born charges with their ground state (20 atoms, 3×3×3 k-mesh, spin-polarised): 7.8 min on 32 vCPUs (AMD EPYC).", "Together these used 4.5 vCPU-hours."]}}